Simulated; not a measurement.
{"formula": "Ca2Pt4Ga3Si", "space_group": "P-4m2", "property": "orbital make-up of the electronic states", "method": {"name": "r²SCAN, with Löwdin's projections of the states", "program": "our DFT code", "known_error": "In our tests on 61 crystals, our DFT code and VASP agreed within 0.05 eV on a centre and 1 point on a share nine times in ten, but another choice of orbitals often changes a share by 10 to 60% of itself, and typically moves a centre by 0.1 eV, or by 0.3 for an early metal's d and 0.7 for a metal's p."}, "notes": ["Our DFT code projects the states on free atoms' orbitals, made orthogonal by Löwdin's method, and our own script averages over energy, so counts and shares are approximate.", "A shell's centre is the mean energy of the middle 80% of its filled states, over all its element's atoms, and its marks are the means around their 10% and 90% points. Its count includes its share of the bonds, so a formally empty shell has one too.", "Energies are from the Fermi level, and states are counted down to −12 eV, or −17 for Ga 4s, Ga 4p and Si 3p. A shell may have gaps between its marks, so its centre is a mean and needn't be a level. Weight in a distant band can pull a mark far out, and the centre too.", "Densities of states are of both spins, and are converged to about 5%, except beside narrow peaks and in dips. Those at the Fermi level are averaged over about 0.1 eV, so beside a steep edge they take in its tail.", "The rest of the states lies in shells that aren't named, such as most elements' outer s, or in no orbital, as between the atoms. Most metals' empty p shells aren't projected on, so their neighbours' counts and shares take in part of that weight.", "The empty d shell of Ca is projected on for the shares, and not for the counts.", "The d shell of Ca is wide enough to take in part of the neighbours' states, so its weight at the Fermi level can be too high.", "These states are calculated without spin–orbit coupling, which would split Pt 5d."], "structure": {"cell": {"a": 4.169, "c": 10.526}, "sites": [["Ca", "2g", 0, 0.5, 0.2542], ["Pt", "1a", 0, 0, 0], ["Pt", "1b", 0.5, 0.5, 0], ["Pt", "2g", 0, 0.5, 0.627], ["Ga", "1c", 0.5, 0.5, 0.5], ["Ga", "2g", 0, 0.5, 0.8638], ["Si", "1d", 0, 0, 0.5]], "relaxed_in": "r²SCAN", "starting_structure": "a calculated one from the Alexandria database"}, "values": {"filled_shells": {"Pt 5d": {"electrons_per_atom": 9.0, "centre_eV": -3.88, "lower_mark_eV": -5.7, "upper_mark_eV": -2.2}, "Ga 4s": {"electrons_per_atom": 1.3, "centre_eV": -6.94, "lower_mark_eV": -9.4, "upper_mark_eV": -1.5}, "Ga 4p": {"electrons_per_atom": 2.4, "centre_eV": -3.59, "lower_mark_eV": -7.0, "upper_mark_eV": -0.5}, "Si 3p": {"electrons_per_atom": 2.9, "centre_eV": -3.92, "lower_mark_eV": -7.5, "upper_mark_eV": -0.5}}, "states_at_the_fermi_level_per_eV_per_atom": 0.44, "mean_states_per_eV_per_atom_in_ranges_from_the_fermi_level": {"−1.5 to 0 eV": 0.37, "−0.3 to 0 eV": 0.44, "0 to 0.3 eV": 0.37, "0 to 1.5 eV": 0.4}, "shares_at_the_fermi_level_percent": {"Ga 4p": 31, "Pt 5d": 22, "Ca 3d": 19, "Si 3p": 13, "Ga 4s": 5, "the rest": 11}, "states_at_the_fermi_level_per_eV_per_atom_of_its_element": {"Ca 3d": 0.41, "Pt 5d": 0.25, "Ga 4s": 0.068, "Ga 4p": 0.45, "Si 3p": 0.57}}, "ground_state": {"method": "r²SCAN", "program": "our DFT code", "energy_above_hull_meV_per_atom": 31, "magnetic_order": "none"}, "notes_on_the_results": {"notes": ["Within 1.5 eV of the Fermi level the density of states, per eV and atom and averaged over about 0.1 eV, is highest (0.48) at +0.45 eV. Within 1.5 eV of the Fermi level it is lowest (0.27) at the lower end of that range."]}, "run_times": {"this_property": ["Our DFT code, r²SCAN single point with density of states, 2 runs (10 atoms, 324 k-points, 1,792-point k-mesh for the density of states): 30 to 34 s each on 16 vCPUs (AMD EPYC).", "Of these, the runs added for the analysis of the shells (methods run: r²SCAN) used 9.1 vCPU-minutes.", "Of these, the runs added for the analysis of the Fermi level (methods run: r²SCAN) used 8.0 vCPU-minutes.", "A calculation may also rest on runs that weren't added for it."]}}